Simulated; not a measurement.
{"subject": "A step of wet etching: the Si–N bond of Si(OH)₃–NHSiF₃, attacked in water by OH⁻, with 3 further water molecules", "context": "The cluster is a free molecule that stands for one site of silicon nitride, with no lattice to hold it. The etchant is met in TMAH, KOH and ammonia baths. Clusters and etchants are crossed systematically, so this needn't be a workable etch, and one step's rate isn't a film's etch rate.", "cluster_smiles": "O[Si:1](O)(O)[NH:2][Si](F)(F)F", "etchant_smiles": "[OH-:3]", "numbered_atoms": "1 is the centre, 2 leaves it, and 3 or an atom like it attacks. Protons on N, O, S and halogens are free to move, so the names are of the starting forms.", "total_charge": -1, "method": {"search": "A learned potential (OrbMol-v2), with a correction for the solvent that we fitted to DFT, searched at random for the complexes, intermediates and saddles, with protons passing directly or by way of the other molecules. It kept only paths on which the named etchant breaks the named bond, though a water may bind the centre too, and which leave the cluster's other bonds whole. So an attack by another of the molecules, on another bond or on a capping group may be faster. Most of that search ran on a quicker network that we taught to copy the potential, which then refined the lowest. All structures are closed shells, so no path by way of radicals, or of the solid's own electrons and holes, was searched.", "structures_and_vibrations": "B3LYP-D4 in PySCF, in a C-PCM continuum of water with SMD's radii (but at least 2 Å for metals), then converged the lowest candidates, followed each saddle downhill to both its ends by relaxations in short steps, and gave the vibrations, by differences of its forces. Its basis is def2-SVP on H to F, and def2-TZVP on heavier atoms without the main groups' f functions, with diffuse functions on N, chalcogens and halogens. Every structure, vibration and energy here is from DFT or beyond. ", "energies": "Final energies are single points by PySCF, in the def2-TZVPD basis with density fitting, in SMD's continuum of water at 25 °C, with SMD18's radii for Br and I and at least 2 Å for each metal. Elements past Kr have def2's scalar-relativistic core potentials, and there is no other relativity, no spin–orbit coupling and no counterpoise correction. The second continuum is C-PCM, with 1.2 times the van der Waals radii (1.32 Å for H, and at least 2.4 Å for metals) and no surface tensions. The values in a vacuum are on the same structures. There most ions with two or more negative charges don't bind their last electrons, which only the basis holds in. CCSD(T) is a composite estimate of its basis limit in a vacuum, with ωB97M-V's solvation energy added: Hartree–Fock in quadruple zeta, MP2's correlation extrapolated from triple and quadruple zeta (both by PySCF), and Psi4's DLPNO-CCSD(T) less its local MP2 in triple zeta, with its normal cut-offs, but for a tight one on pairs and looser ones on triples. The bases are jun-cc-pV(n+d)Z for H, B to F and Al to Cl, cc-pwCVnZ for the d block, and aug-cc-pwCVnZ less its highest diffuse shell for the heavier p block, with core potentials from Cu on. The d block's outer cores and the heavier p block's d shells are correlated, and other cores are frozen. On 14 small reactions of ours, the local approximation was 0.014 eV (0.6% of their mean size) from canonical CCSD(T) on average, and at most 0.04 eV (3%), and bound every complex a little too weakly.", "charges_and_bond_orders": "Charges, Wiberg's bond orders (both in intrinsic atomic orbitals) and frontier levels are ωB97M-V's in SMD. Atoms are numbered by their lines in that point's own structure, and angles are in degrees.", "free_energies": "A free energy adds to each method's energy the zero-point and thermal terms of a rigid rotor and harmonic oscillator, with Grimme's free-rotor entropy for soft modes, at 1 mol/L. Each state is the lowest arrangement that was found for it, with no symmetry number or entropy of conformers, so values are for one bond. Changes of conformer and of hydrogen bonds, the moves of protons away from an intermediate's centre or within the reactants' and products' complexes, and a metal's uptake of water are all taken to be fast.", "barriers_and_rates": "The barrier is the largest rise in free energy along the path, from the separate reactants, their complex, or any intermediate that is reached before that rise's top. B3LYP-D4, with estimated thermal terms, judges which minima off the path are so reached. But where such a minimum seemed deep enough to raise the barrier, and its way in lay within about 30 kJ/mol of that top, ωB97M-V at 25 °C settles it for all methods. Every method's barrier is along the path that is lowest by ωB97M-V, which needn't be its own lowest. Rates are Eyring's, with no tunnelling or recrossing. The continuum is that of pure water at 25 °C at every temperature, which is a rough stand-in for a hot or concentrated bath, and its own entropy is counted in the energy. Bringing molecules together costs a gas's entropy here, so a barrier from the separate reactants probably grows too fast with temperature, by roughly 15 kJ/mol in 100 K, and these rates give no reliable activation energy."}, "known_errors": "These calculations missed their check against measurements, in every method. On 31 measured rates of molecules in water, ωB97M-V's barriers are 13 kJ/mol (17%) off on average, which is over a hundredfold in rate. It orders 49 of 53 clearly different pairs of molecules' rates rightly, but its differences are about as far off as the measured ones are large. Against 19 etch rates of Si, Ge and their compounds, each taken as one site's barrier, it's 27 kJ/mol (30%) off, and orders only 16 of 21 clear pairs rightly, so it doesn't predict selectivities. Its 22 activation energies are 30 kJ/mol (51%) too low on average. No molecule tested an oxidation, fluoride's attack on Si, or any bond of Si or Ge but Si–O, and nothing tested HfO₂, ZrO₂, a low-k film or any III–V compound but AlN. For Si–N bonds, ωB97M-V's barriers are 38 kJ/mol (40%) too low on average against six etch rates of silicon nitride, and they wrongly make it faster than silica in dilute HF. Water's own path also runs in such a bath, so a barrier above water's doesn't mean that this etchant slows the step. In our own tests, three new searches in place of the one, with an earlier and less thorough way of following them up, moved 102 barriers by 4 kJ/mol (6%) on average, 13 of them by over 10, and by at most 26. Converging and vibrating the structures again in a triple-zeta basis on every atom moved 21 smaller cases' barriers by 1.2 kJ/mol (1.4%) on average, and by at most 4. The forces leave out the grid's response. Adding it, on a finer grid, moved 34 structures' free energies by 0.3 kJ/mol on average (0.4% of a typical barrier), and by at most 3.", "separate_reactants": {"about": "The zero of every level is the cluster alone at 1 mol/L, and the etchant together with its waters at 1 mol/L, each in the continuum.", "cluster": {"centre": "Si2", "centre's_charge": 1.94, "centre's_neighbours": [{"atoms": "Si2–N5", "group": "NH(Si), which leaves", "length_ang": 1.722, "bond_order": 0.71, "charge": -1.24, "hydrogen_bonds_accepted": 0}, {"atoms": "Si2–O1", "group": "OH", "length_ang": 1.631, "bond_order": 0.76, "charge": -0.91, "hydrogen_bonds_accepted": 0, "angle_from_the_leaving_atom": 108}, {"atoms": "Si2–O3", "group": "OH", "length_ang": 1.636, "bond_order": 0.76, "charge": -0.91, "hydrogen_bonds_accepted": 0, "angle_from_the_leaving_atom": 115}, {"atoms": "Si2–O4", "group": "OH", "length_ang": 1.636, "bond_order": 0.74, "charge": -0.91, "hydrogen_bonds_accepted": 0, "angle_from_the_leaving_atom": 101}], "highest_filled_eV": -10.99, "lowest_empty_eV": 0.519}, "etchant_with_its_waters": {"molecules": "OH⁻ + 3 H₂O", "highest_filled_eV": -9.85}}, "mechanism": "associative: the centre takes a new group, and the bond breaks afterwards", "lowest_path_found": [{"point": "the reactants' complex", "molecules": "Si₂H₃NO₃F₃⁻ + 4 H₂O", "free_energy_at_25_C_kJ_per_mol": {"ωB97M-V": -22.5, "PBE0-D3(BJ)": -25.4, "r²SCAN-D4": -28.7, "LC-ωPBE-D3(BJ)": -17.9, "ωB97M-V in C-PCM": -26.9}, "energy_without_thermal_terms_by_ωB97M-V_kJ_per_mol": -99.0, "centre": "Si2", "centre's_charge": 1.85, "centre's_neighbours": [{"atoms": "Si2–N5", "group": "NH(Si), which leaves", "length_ang": 1.764, "bond_order": 0.63, "charge": -1.24, "hydrogen_bonds_accepted": 0}, {"atoms": "Si2–O1", "group": "O", "length_ang": 1.59, "bond_order": 0.93, "charge": -1.08, "hydrogen_bonds_accepted": 2, "angle_from_the_leaving_atom": 105}, {"atoms": "Si2–O3", "group": "OH", "length_ang": 1.65, "bond_order": 0.74, "charge": -0.95, "hydrogen_bonds_accepted": 0, "angle_from_the_leaving_atom": 109}, {"atoms": "Si2–O4", "group": "OH", "length_ang": 1.649, "bond_order": 0.74, "charge": -0.95, "hydrogen_bonds_accepted": 0, "angle_from_the_leaving_atom": 109}], "imaginary_modes_counted_as_real_per_cm": ["55i", "13i"]}, {"point": "saddle 1", "what": "Between the two ends of its descents, Si2–O13 forms and H20 moves from O13 to O4.", "unstable_mode_per_cm": "187i", "that_mode_mostly_changes": ["Si2–O13"], "free_energy_at_25_C_kJ_per_mol": {"ωB97M-V": 36.2, "PBE0-D3(BJ)": 40.9, "r²SCAN-D4": 33.4, "LC-ωPBE-D3(BJ)": 44.5, "ωB97M-V in C-PCM": 28.6}, "energy_without_thermal_terms_by_ωB97M-V_kJ_per_mol": -43.6, "centre": "Si2", "centre's_charge": 1.86, "centre's_neighbours": [{"atoms": "Si2–N5", "group": "NH(Si), which leaves", "length_ang": 1.763, "bond_order": 0.65, "charge": -1.23, "hydrogen_bonds_accepted": 0}, {"atoms": "Si2–O1", "group": "OH", "length_ang": 1.652, "bond_order": 0.71, "charge": -0.9, "hydrogen_bonds_accepted": 1, "angle_from_the_leaving_atom": 96}, {"atoms": "Si2–O3", "group": "OH", "length_ang": 1.653, "bond_order": 0.74, "charge": -0.91, "hydrogen_bonds_accepted": 0, "angle_from_the_leaving_atom": 101}, {"atoms": "Si2–O4", "group": "OH", "length_ang": 1.652, "bond_order": 0.74, "charge": -0.92, "hydrogen_bonds_accepted": 0, "angle_from_the_leaving_atom": 99}, {"atoms": "Si2–O13", "group": "OH", "length_ang": 2.401, "bond_order": 0.21, "charge": -0.91, "hydrogen_bonds_accepted": 2, "angle_from_the_leaving_atom": 176}]}, {"point": "intermediate 1", "what": "an adduct", "molecules": "Si₂H₅NO₄F₃⁻ + 3 H₂O", "free_energy_at_25_C_kJ_per_mol": {"ωB97M-V": 0.8, "PBE0-D3(BJ)": 9.6, "r²SCAN-D4": 3.8, "LC-ωPBE-D3(BJ)": 8.7, "ωB97M-V in C-PCM": -3.7}, "energy_without_thermal_terms_by_ωB97M-V_kJ_per_mol": -87.2, "centre": "Si2", "centre's_charge": 1.83, "centre's_neighbours": [{"atoms": "Si2–N5", "group": "NH(Si), which leaves", "length_ang": 1.845, "bond_order": 0.56, "charge": -1.22, "hydrogen_bonds_accepted": 0}, {"atoms": "Si2–O1", "group": "OH", "length_ang": 1.7, "bond_order": 0.65, "charge": -0.89, "hydrogen_bonds_accepted": 1, "angle_from_the_leaving_atom": 89}, {"atoms": "Si2–O3", "group": "OH", "length_ang": 1.71, "bond_order": 0.63, "charge": -0.88, "hydrogen_bonds_accepted": 1, "angle_from_the_leaving_atom": 86}, {"atoms": "Si2–O4", "group": "OH", "length_ang": 1.69, "bond_order": 0.69, "charge": -0.93, "hydrogen_bonds_accepted": 0, "angle_from_the_leaving_atom": 95}, {"atoms": "Si2–O13", "group": "OH", "length_ang": 1.783, "bond_order": 0.55, "charge": -0.91, "hydrogen_bonds_accepted": 1, "angle_from_the_leaving_atom": 175}]}, {"point": "held point 1", "what": "No clearly lower saddle was found for this part, in which Si2–N5 breaks. So B3LYP-D4 held that bond at a series of lengths, and relaxed each structure from its neighbour, starting from an arrangement that the learned potential had searched for. This is that scan's highest point.", "scan's_lengths_ang": [1.86, 1.99, 2.15, 2.31, 2.49, 2.66], "scan's_B3LYP-D4_energies_above_a_minimum_with_the_bond_whole_kJ_per_mol": [11.3, 12.7, 22.4, 32.3, 36.5, 35.0], "free_energy_at_25_C_kJ_per_mol": {"ωB97M-V": 34.6, "PBE0-D3(BJ)": 41.9, "r²SCAN-D4": 34.7, "LC-ωPBE-D3(BJ)": 47.1, "ωB97M-V in C-PCM": 32.2}, "energy_without_thermal_terms_by_ωB97M-V_kJ_per_mol": -45.7, "centre": "Si2", "centre's_charge": 1.89, "centre's_neighbours": [{"atoms": "Si2–N5", "group": "NH(Si), which leaves", "length_ang": 2.489, "bond_order": 0.21, "charge": -1.24, "hydrogen_bonds_accepted": 1}, {"atoms": "Si2–O1", "group": "OH", "length_ang": 1.668, "bond_order": 0.68, "charge": -0.88, "hydrogen_bonds_accepted": 1, "angle_from_the_leaving_atom": 79}, {"atoms": "Si2–O3", "group": "OH", "length_ang": 1.648, "bond_order": 0.74, "charge": -0.91, "hydrogen_bonds_accepted": 0, "angle_from_the_leaving_atom": 83}, {"atoms": "Si2–O4", "group": "OH", "length_ang": 1.657, "bond_order": 0.71, "charge": -0.89, "hydrogen_bonds_accepted": 1, "angle_from_the_leaving_atom": 81}, {"atoms": "Si2–O13", "group": "OH", "length_ang": 1.676, "bond_order": 0.68, "charge": -0.93, "hydrogen_bonds_accepted": 0, "angle_from_the_leaving_atom": 178}]}, {"point": "the products' complex", "molecules": "SiH₃O₄⁻ + SiH₂NF₃ + 3 H₂O", "free_energy_at_25_C_kJ_per_mol": {"ωB97M-V": -39.7, "PBE0-D3(BJ)": -33.9, "r²SCAN-D4": -43.6, "LC-ωPBE-D3(BJ)": -30.8, "ωB97M-V in C-PCM": -43.3}, "energy_without_thermal_terms_by_ωB97M-V_kJ_per_mol": -115.0, "centre": "Si2", "centre's_charge": 1.88, "centre's_neighbours": [{"atoms": "Si2–N5", "group": "NH₂(Si), which leaves", "length_ang": 3.506, "bond_order": 0, "charge": -1.07, "hydrogen_bonds_accepted": 0}, {"atoms": "Si2–O1", "group": "OH", "length_ang": 1.647, "bond_order": 0.73, "charge": -0.95, "hydrogen_bonds_accepted": 0}, {"atoms": "Si2–O3", "group": "OH", "length_ang": 1.678, "bond_order": 0.65, "charge": -0.89, "hydrogen_bonds_accepted": 0}, {"atoms": "Si2–O4", "group": "OH", "length_ang": 1.656, "bond_order": 0.72, "charge": -0.92, "hydrogen_bonds_accepted": 0}, {"atoms": "Si2–O11", "group": "O", "length_ang": 1.584, "bond_order": 0.94, "charge": -1.08, "hydrogen_bonds_accepted": 3}]}], "barrier": {"at_25_C_kJ_per_mol": {"ωB97M-V": 58.7, "PBE0-D3(BJ)": 67.4, "r²SCAN-D4": 63.4, "LC-ωPBE-D3(BJ)": 65.1, "ωB97M-V in C-PCM": 59.1}, "range_over_the_methods_kJ_per_mol": 8.7, "that_range_as_percent_of_ωB97M-V's_barrier": 15, "by_ωB97M-V_it_runs": "from the reactants' complex to saddle 1", "its_parts_by_ωB97M-V_kJ_per_mol": {"energy_in_a_vacuum": 48.4, "the_continuum": 7.0, "zero_point_energy": -1.6, "thermal_enthalpy": -2.9, "minus_T_times_entropy": 7.8}, "the_same_rise_by_the_structures'_B3LYP-D4_kJ_per_mol": 74.0}, "rates": [{"celsius": 25, "barrier_by_ωB97M-V_kJ_per_mol": 58.7, "log10_of_the_rate_per_second_with_1_mol_per_L_of_etchant": {"ωB97M-V": 2.5, "PBE0-D3(BJ)": 1.0, "r²SCAN-D4": 1.7, "LC-ωPBE-D3(BJ)": 1.4, "ωB97M-V in C-PCM": 2.4}, "log10_of_the_dilute_rate_constant_from_the_separate_reactants_by_ωB97M-V_L_per_mol_s": 6.5}, {"celsius": 80, "barrier_by_ωB97M-V_kJ_per_mol": 59.9, "log10_of_the_rate_per_second_with_1_mol_per_L_of_etchant": {"ωB97M-V": 4.0, "PBE0-D3(BJ)": 2.8, "r²SCAN-D4": 3.4, "LC-ωPBE-D3(BJ)": 3.1, "ωB97M-V in C-PCM": 4.0}}], "net_reaction": {"about": "That bond's reaction with the neutral reagent, between separate molecules in the continuum with no explicit water, each at 1 mol/L but for water, which is pure. Against eight measured equilibria, ωB97M-V's net reactions are 28 kJ/mol (109%) too favourable for the four in which HF replaces a borate's OH, and 6 (47%) off on average for the rest.", "smiles": "O + O[Si](O)(O)N[Si](F)(F)F >> N[Si](F)(F)F + O[Si](O)(O)O", "free_energy_at_25_C_kJ_per_mol": {"ωB97M-V": -44.6, "PBE0-D3(BJ)": -42.9, "r²SCAN-D4": -46.8, "LC-ωPBE-D3(BJ)": -42.2, "CCSD(T)": -44.0, "ωB97M-V in C-PCM": -47.5}, "energy_without_thermal_terms_by_ωB97M-V_kJ_per_mol": -26.2}, "other_saddles_or_held_points": {"about": "These are the structures' own B3LYP-D4 energies, with no thermal terms, above the reactants' complex. None is on the paths above.", "list": [{"between": ["the products' complex", "a side reaction's product"], "is_a_saddle": true, "energy_kJ_per_mol": 73.6, "changing_bonds_ang": ["Si–N 2.44", "O–Si 2.89"]}, {"between": ["intermediate 1", "an adduct"], "is_a_saddle": true, "energy_kJ_per_mol": 92.8, "changing_bonds_ang": ["N–H 1.15", "O–H 1.43"]}, {"between": ["the products' complex", "an adduct"], "is_a_saddle": true, "energy_kJ_per_mol": 95.3, "changing_bonds_ang": ["Si–N 2.36"]}]}, "starts_in_the_search": 26098, "series": ["Si(OH)₃ bound to N, in which what changes is the group that leaves", "Si(OH)₃–NHSiF₃ with each etchant"], "structures_ang": {"the separate cluster": ["O -2.214 -0.856 0.028", "Si -0.691 -0.526 0.511", "O -0.773 -0.375 2.138", "O 0.440 -1.610 0.039", "N -0.177 0.887 -0.328", "Si 1.222 1.124 -1.213", "F 1.352 0.213 -2.513", "F 2.561 0.841 -0.400", "F 1.304 2.630 -1.719", "H -2.801 -1.369 0.605", "H 0.039 -0.198 2.639", "H 0.555 -2.449 0.509", "H -0.816 1.686 -0.296"], "the reactants' complex": ["O 0.966 -0.137 -0.402", "Si 0.303 1.151 0.255", "O 1.053 1.746 1.598", "O 0.218 2.492 -0.701", "N -1.335 0.667 0.693", "Si -1.977 -0.852 0.496", "F -1.210 -2.028 1.260", "F -2.063 -1.380 -1.010", "F -3.478 -0.913 1.041", "O 2.144 -1.865 1.155", "O 1.653 -0.304 3.333", "O 0.512 -0.596 -2.928", "O -0.637 1.855 -3.231", "H 1.624 -2.682 1.131", "H 1.256 1.070 2.291", "H -0.130 2.337 -1.613", "H -1.944 1.367 1.120", "H -0.282 0.927 -3.220", "H 0.862 -0.630 3.789", "H 1.831 -0.970 2.618", "H 0.689 -0.463 -1.939", "H -0.129 -1.320 -2.975", "H -1.600 1.757 -3.280", "H 1.676 -1.230 0.518"], "saddle 1": ["O 0.436 0.306 0.751", "Si 0.881 -0.494 -0.623", "O 1.394 -2.055 -0.440", "O 0.160 -0.108 -2.058", "N 2.415 0.347 -0.838", "Si 3.131 1.360 0.262", "F 4.579 1.811 -0.246", "F 2.373 2.735 0.565", "F 3.374 0.736 1.713", "O -3.129 0.283 -0.757", "O -1.490 2.341 0.172", "O -1.324 -1.201 2.203", "O -1.276 -1.508 -0.331", "H -0.172 -0.150 1.383", "H 0.666 -2.680 -0.303", "H 2.903 0.219 -1.725", "H -2.450 -0.456 -0.597", "H -2.145 1.684 -0.160", "H -0.725 1.778 0.407", "H -0.725 -0.508 -2.101", "H -1.434 -1.454 1.219", "H -2.124 -0.707 2.434", "H -3.872 0.080 -0.169", "H -1.444 -2.359 -0.761"], "intermediate 1": ["O 1.578 -0.627 -0.602", "Si 0.878 -0.110 0.859", "O -0.778 0.276 1.038", "O 1.870 0.057 2.218", "N 1.084 1.640 0.311", "Si -0.099 2.786 0.334", "F -1.375 2.602 -0.625", "F 0.486 4.208 -0.148", "F -0.759 3.124 1.758", "O 0.134 0.099 -2.875", "O -2.175 -0.498 -1.340", "O -1.258 -2.955 -0.365", "O 0.585 -1.822 1.262", "H 1.687 -1.589 -0.643", "H -1.308 -0.398 1.486", "H 2.168 0.970 2.335", "H 1.962 1.894 -0.140", "H 0.736 -0.111 -2.126", "H -1.800 0.011 -0.593", "H -0.749 -0.078 -2.485", "H -1.930 -1.422 -1.100", "H -0.765 -3.488 -1.006", "H 0.394 -1.984 2.196", "H -0.566 -2.585 0.249"], "held point 1": ["O -1.279 0.278 0.833", "Si -0.799 -1.313 0.688", "O -1.729 -2.331 -0.215", "O 0.838 -1.560 0.744", "N -0.185 -0.406 -1.547", "Si -1.249 0.685 -2.152", "F -1.207 0.904 -3.755", "F -2.825 0.425 -1.907", "F -1.061 2.179 -1.584", "O 0.901 2.071 1.154", "O 2.021 0.058 2.791", "O 2.155 1.011 -1.084", "O -1.235 -1.958 2.172", "H -1.881 0.440 1.577", "H -1.673 -2.164 -1.166", "H 1.299 -1.228 -0.041", "H 0.100 -1.139 -2.201", "H 1.426 1.830 0.355", "H 1.693 0.864 2.332", "H 0.084 1.539 1.045", "H 1.718 -0.652 2.191", "H 1.314 0.508 -1.314", "H -0.768 -1.607 2.943", "H 2.341 1.563 -1.858"], "the products' complex": ["O 1.732 1.714 0.958", "Si 1.337 0.116 1.001", "O 1.563 -0.533 -0.529", "O 2.517 -0.477 2.001", "N -1.087 -1.140 -1.200", "Si -0.123 -0.716 -2.482", "F -1.078 -0.855 -3.777", "F 1.104 -1.647 -2.914", "F 0.395 0.798 -2.632", "O -1.981 1.610 0.943", "O -0.155 -0.226 1.410", "O -0.167 2.966 -0.598", "O -0.825 -2.615 2.330", "H 1.124 2.264 0.405", "H 2.437 -0.410 -0.929", "H 2.451 -1.411 2.246", "H -0.841 -0.934 -0.223", "H -2.682 1.181 0.430", "H -1.317 0.878 1.145", "H -2.082 -1.286 -1.353", "H -0.082 2.456 -1.420", "H -0.918 2.535 -0.114", "H -0.762 -2.564 3.294", "H -0.560 -1.704 2.007"]}, "run_times": ["search by a learned potential (OrbMol-v2) plus a model of solvation, 3 runs (24 atoms): 510 to 647 s each on 32 vCPUs (AMD EPYC, Intel Xeon).", "convergence of saddles, with the descents to their ends, by B3LYP-D4 in C-PCM water, in PySCF, 12 runs (24 atoms): 521 to 1,332 s each on 8 vCPUs (AMD EPYC, Intel Xeon).", "relaxation of the lowest candidates by B3LYP-D4 in C-PCM water, in PySCF, 6 runs (24 atoms): 344 to 524 s each on 8 vCPUs (AMD EPYC, Intel Xeon).", "vibrations by B3LYP-D4 in C-PCM water, in PySCF, 9 runs (13 to 24 atoms): 171 to 957 s each on 16 vCPUs (AMD EPYC, Intel Xeon).", "def2-TZVPD single points in PySCF, in four functionals in SMD water, and in ωB97M-V also in C-PCM and a vacuum, 14 runs (3 to 24 atoms): 18 to 1,366 s each on 4 vCPUs (AMD EPYC, Intel Xeon).", "search by a learned potential (OrbMol-v2) plus a model of solvation, 4 runs (11 to 24 atoms): 114 to 816 s each on 16 vCPUs (AMD EPYC, Intel Xeon).", "relaxed scan of a bond by B3LYP-D4 in C-PCM water, in PySCF (24 atoms): 683 s on 8 vCPUs (Intel Xeon).", "relaxation of the lowest candidates by B3LYP-D4 in C-PCM water, in PySCF, 5 runs (3 to 13 atoms): 17 to 199 s each on 4 vCPUs (AMD EPYC).", "vibrations by B3LYP-D4 in C-PCM water, in PySCF, 4 runs (3 to 11 atoms): 7 to 101 s each on 4 vCPUs (AMD EPYC).", "search by a learned potential (OrbMol-v2) plus a model of solvation, 3 runs (3 to 9 atoms): 10 to 208 s each on 4 vCPUs (AMD EPYC)."]}